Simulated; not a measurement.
{"formula": "ZnMn3Cr8S16", "space_group": "R3m", "property": "magnetic ordering temperature, exchange couplings and magnons", "method": {"name": "r²SCAN fit to collinear orders' energies, with a classical Monte Carlo", "program": "The DFT code and UppASD 6.0.2", "known_error": "On insulators in our tests, it came within a quarter of the measured ordering temperature for 8 of 17, and was mostly too high."}, "notes": ["These values belong to the calculated collinear order, which may well not be the real one, and another order would have others.", "The couplings are from the energies of collinear orders, with the relaxed crystal held. 109 runs were made, in cells of up to 56 atoms. The k-meshes have 12 to 25 points.", "In a ferrimagnet the Curie–Weiss temperature describes only the susceptibility far above the transition, and says little about the transition itself.", "The Curie–Weiss temperature is much rougher than an ordering temperature, and can have the wrong sign where couplings compete.", "A coupling's neighbours are the number of such pairs that an atom of its first site has, on average.", "For Cr, Mn, Fe and Ni, r²SCAN's couplings are about 1.2 to 2.2 times too strong (judging by Alaei et al., arXiv:2504.15764). Classical spins order too low, which partly hides that in the temperature.", "An element's sites are numbered as they come in the structure.", "The remaining notes are on the crystal's structure and ground state.", "r²SCAN can choose the wrong magnetic order, or give one to a crystal that really has none."], "caution": "Some of these results are doubtful; see the notes after them.", "values": {"curie_temperature_K": 64, "mean_field_temperature_K": 148, "curie_weiss_temperature_K": 38, "model_keeps_the_order": true, "magnon_bandwidth_meV": 46, "spin_wave_stiffness_meV_Å2": 23, "exchange_stiffness_pJ_per_m": 0.35, "mean_spins_with_what_they_induce_μB": {"Mn1": 5.0, "Mn2": 5.0, "Mn3": 5.0, "Cr1": 3.0, "Cr2": 3.0, "Cr3": 3.0, "Cr4": 3.0}, "chief_couplings": [{"pair": "Cr1–Cr3", "distance_Å": 3.54, "neighbours": 3, "spins": "parallel", "J_meV": 7.3}, {"pair": "Cr1–Cr3", "distance_Å": 6.16, "neighbours": 6, "spins": "parallel", "J_meV": 0.5}, {"pair": "Cr4–Cr4", "distance_Å": 3.54, "neighbours": 2, "spins": "parallel", "J_meV": 7.3}, {"pair": "Cr4–Cr4", "distance_Å": 3.58, "neighbours": 2, "spins": "parallel", "J_meV": 9.2}, {"pair": "Cr4–Cr4", "distance_Å": 7.12, "neighbours": 4, "spins": "parallel", "J_meV": -1.4}, {"pair": "Cr1–Cr4", "distance_Å": 3.56, "neighbours": 3, "spins": "parallel", "J_meV": 6.4}, {"pair": "Cr2–Cr4", "distance_Å": 3.56, "neighbours": 3, "spins": "parallel", "J_meV": 8.4}, {"pair": "Cr3–Cr3", "distance_Å": 3.56, "neighbours": 2, "spins": "parallel", "J_meV": 7.7}, {"pair": "Cr3–Cr3", "distance_Å": 3.56, "neighbours": 2, "spins": "parallel", "J_meV": 7.5}, {"pair": "Cr3–Cr3", "distance_Å": 7.12, "neighbours": 4, "spins": "parallel", "J_meV": -2.0}, {"pair": "Cr2–Cr3", "distance_Å": 3.59, "neighbours": 3, "spins": "parallel", "J_meV": 9.1}, {"pair": "Mn3–Cr3", "distance_Å": 4.17, "neighbours": 6, "spins": "opposed", "J_meV": 0.6}, {"pair": "Mn3–Cr3", "distance_Å": 6.54, "neighbours": 3, "spins": "opposed", "J_meV": -1.3}, {"pair": "Mn1–Cr2", "distance_Å": 4.17, "neighbours": 3, "spins": "opposed", "J_meV": 0.7}, {"pair": "Mn2–Cr2", "distance_Å": 4.18, "neighbours": 3, "spins": "parallel", "J_meV": 1.4}, {"pair": "Mn1–Cr4", "distance_Å": 4.19, "neighbours": 6, "spins": "opposed", "J_meV": 0.6}, {"pair": "Mn1–Cr4", "distance_Å": 6.56, "neighbours": 3, "spins": "opposed", "J_meV": -1.2}, {"pair": "Mn2–Cr4", "distance_Å": 4.19, "neighbours": 3, "spins": "parallel", "J_meV": 1.1}, {"pair": "Mn2–Cr4", "distance_Å": 6.54, "neighbours": 6, "spins": "parallel", "J_meV": -1.2}, {"pair": "Mn2–Cr3", "distance_Å": 4.19, "neighbours": 6, "spins": "parallel", "J_meV": 0.9}, {"pair": "Mn2–Cr3", "distance_Å": 6.55, "neighbours": 3, "spins": "parallel", "J_meV": -1.0}, {"pair": "Mn1–Mn2", "distance_Å": 4.36, "neighbours": 3, "spins": "opposed", "J_meV": -2.3}, {"pair": "Mn2–Mn3", "distance_Å": 4.37, "neighbours": 1, "spins": "opposed", "J_meV": -6.1}, {"pair": "Mn3–Cr4", "distance_Å": 6.54, "neighbours": 6, "spins": "opposed", "J_meV": -1.2}, {"pair": "Mn2–Cr1", "distance_Å": 6.55, "neighbours": 3, "spins": "parallel", "J_meV": -1.0}, {"pair": "Mn1–Cr1", "distance_Å": 6.55, "neighbours": 3, "spins": "opposed", "J_meV": -1.1}, {"pair": "Mn3–Cr2", "distance_Å": 6.55, "neighbours": 3, "spins": "opposed", "J_meV": -1.0}, {"pair": "Mn1–Cr3", "distance_Å": 6.56, "neighbours": 6, "spins": "opposed", "J_meV": -0.7}, {"pair": "Cr3–Cr4", "distance_Å": 7.1, "neighbours": 1, "spins": "parallel", "J_meV": -2.2}, {"pair": "Cr3–Cr4", "distance_Å": 7.15, "neighbours": 1, "spins": "parallel", "J_meV": -1.1}, {"pair": "Cr1–Cr1", "distance_Å": 7.12, "neighbours": 6, "spins": "parallel", "J_meV": -2.0}, {"pair": "Cr1–Cr2", "distance_Å": 7.12, "neighbours": 3, "spins": "parallel", "J_meV": -1.4}, {"pair": "Cr1–Cr2", "distance_Å": 7.12, "neighbours": 3, "spins": "parallel", "J_meV": -1.2}, {"pair": "Mn1–Mn3", "distance_Å": 7.13, "neighbours": 3, "spins": "parallel", "J_meV": -0.7}]}, "structure": {"cell": {"a": 7.123, "c": 34.903}, "sites": [["Zn", "3a", 0, 0, 0], ["Mn", "3a", 0, 0, 0.125], ["Mn", "3a", 0, 0, 0.4997], ["Mn", "3a", 0, 0, 0.6249], ["Cr", "3a", 0, 0, 0.3123], ["Cr", "3a", 0, 0, 0.8121], ["Cr", "9b", 0.167, 0.833, 0.8963], ["Cr", "9b", 0.1675, 0.8325, 0.3953], ["S", "3a", 0, 0, 0.1932], ["S", "3a", 0, 0, 0.4315], ["S", "3a", 0, 0, 0.6927], ["S", "3a", 0, 0, 0.9328], ["S", "9b", 0.1518, 0.8482, 0.2692], ["S", "9b", 0.1519, 0.8481, 0.7687], ["S", "9b", 0.1798, 0.8202, 0.0222], ["S", "9b", 0.1816, 0.8184, 0.5228]], "relaxed_in": "r²SCAN", "starting_structure": "a guess, made by putting other elements into another crystal's structure, and relaxing or resizing it with learned potentials"}, "ground_state": {"method": "r²SCAN", "program": "dft", "energy_above_hull_meV_per_atom": 1, "magnetic_order": "ferrimagnetic", "kind_of_order_is_decided_in_this_method": false}, "notes_on_the_results": {"notes": ["They are fitted to E = −Σ J e·e over pairs of unit vectors, so a positive J favours parallel spins. There are 59 couplings, out to 7.2 Å, which take in those of longer bonds. Of the couplings, 25 are too small to tell from none, and taken as none. The fit misses the energies by 0.57 meV per spin, where those energies span 26 meV per spin. So large a misfit could hide weak couplings that matter, so the results are rough.", "All of one atom's couplings add up to: Mn1 +10.1, Mn2 +12.8, Mn3 +14.1, Cr1 +25.0, Cr2 +49.6, Cr3 +38.7, Cr4 +39.7 meV. In such a sum each counts as positive where it favours this order. In the model, parallel spins lie 5.2 meV per spin above this order, with the structure held.", "In the model this order is stable against every small turn, so no spiral, canting or other order lies lower.", "The magnons are from linear spin-wave theory without anisotropy. Their stiffness is the geometric mean of three principal values that run from 21 to 29 meV Å².", "With the same couplings, quantum spins that all had one S would have mean-field and Curie–Weiss temperatures (S + 1)/S times as large as these classical ones. But the model's moments differ in size, and if the real spins do too, no such factor holds.", "The remaining notes are on the crystal's structure and ground state.", "The magnetic order is undecided, since the lowest states are too close to rank with confidence.", "The gap depends on the order: in r²SCAN and on the same k-points, another state, with opposed spins and no net moment, has a gap that is 0.24 eV wider.", "Without a U, the gap in r²SCAN of a compound with moments on an open d shell can be several times too narrow."]}, "run_times": {"this_property": ["r²SCAN single point, 36 runs (28 atoms, 25 k-points, spin-polarised): 29 to 53 s each on 4 vCPUs (AMD EPYC), summing to 25 min.", "r²SCAN single point, 73 runs (spin-polarised): from 15 s (56 atoms, 16 k-points) to 70 s (56 atoms, 12 k-points) on 16 vCPUs (AMD EPYC), summing to 43 min.", "UppASD, classical Heisenberg Monte Carlo temperature scan with the model's ground state and spin waves (11 spins and 127 couplings per cell, supercells of some thousands of spins): 28 s on 16 vCPUs (AMD EPYC).", "Together these used 13 vCPU-hours."]}}